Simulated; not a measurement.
{"formula": "BeI2", "space_group": "I4_1/acd", "property": "relaxed structure and ground state", "method": {"name": "vdW-DF2", "program": "VASP 6.6.1", "in_general": "The crystal is relaxed with density functional theory in VASP, a plane-wave PAW code, using vdW-DF2, a nonlocal van der Waals functional, with spin. DFT starts from a learned potential's guess (PET-MAD or PET-OMat) where that lies near the starting structure, and from the starting structure too where the guess goes far. A few collinear magnetic orders are tried wherever a moment survives, and the relaxation keeps the starting symmetry unless such an order lowers it. All this is at 0 K, for perfectly ordered crystals, without zero-point energy, spin–orbit coupling or a Hubbard U. VASP gives the energies, forces and stresses, and our own optimiser moves the atoms and the cell, with the stress corrected for the finite cutoff.", "caveats": ["Spin–orbit coupling, which is left out, may narrow this gap. In our tests on 207 iodides, pooled over methods from PBE and r²SCAN to hybrids and G₀W₀, it took 0.2 eV off the gap in the median, and up to 0.5."]}, "structure": {"origin_choice": 2, "cell": {"a": 12.615, "c": 21.804}, "sites": [["Be", "32g", 0.093, 0.1258, 0.3116], ["I", "16d", 0, 0.25, 0.0075], ["I", "16e", 0.2013, 0, 0.25], ["I", "32g", 0.0295, 0.0231, 0.8758]], "relaxed_in": "vdW-DF2", "starting_structure": "a measured one from the Crystallography Open Database", "before_relaxation": {"space_group": "I4_1/acd", "origin_choice": 2, "cell": {"a": 12.19, "c": 21.325}, "sites": [["Be", "32g", 0.094, 0.127, 0.3118], ["I", "16d", 0, 0.25, 0.0073], ["I", "16e", 0.2057, 0, 0.25], ["I", "32g", 0.0277, 0.0202, 0.8757]]}}, "values": {"volume_Å3_per_atom": 36.14, "density_g_per_cm3": 4.02, "formation_energy_eV_per_atom": -0.583, "band_gap_eV": 4.0, "least_direct_gap_eV": 4.0, "magnetic_order": "none"}, "measured": ["Measured at an unlisted temperature: a = 12.190 Å and c = 21.325 Å (Zhurnal Neorganicheskoi Khimii 45, 1619, 2000; COD 1526855). The relaxed volume is 9.5% larger. In the measured cell, the relaxed fractional coordinates put every atom within 0.06 Å of its measured place."], "notes_on_the_results": {"notes": ["Relaxed BeI₂: space group I4_1/acd, 48 atoms in the primitive cell, 36.14 Å³ per atom, 4.02 g/cm³", "Neighbours: Be has 4 I at 2.45 to 2.49 Å [BeI₄ tetrahedron, angles 103 to 113°]. I1 has 2 Be at 2.47 Å (105° apart). I2 has 2 Be at 2.49 Å (113° apart). I3 has 2 Be at 2.45 and 2.48 Å (105° apart). The shortest Be–Be distance is 3.91 Å.", "Formation energy: −0.583 eV per atom, from hcp Be (space group P6_3/mmc) and solid I₂ (space group Cmce).", "Magnetism: no moments survive from a start with parallel spins.", "Band gap (vdW-DF2): 4.00 eV, direct, at Γ. Spin–orbit coupling, which is left out, may narrow this gap. In our tests on 207 iodides, pooled over methods from PBE and r²SCAN to hybrids and G₀W₀, it took 0.2 eV off the gap in the median, and up to 0.5."]}, "run_times": {"this_calculation": ["The learned potential PET-MAD, first guess at the structure, which DFT may not use (48 atoms): 15 s on 4 vCPUs (AMD EPYC).", "VASP, vdW-DF2 single point (48 atoms, 4 k-points, spin-polarised, light settings): 6.5 min on 32 vCPUs (AMD EPYC).", "The learned potential PET-OMat, finite-difference Hessian to precondition DFT's relaxation, 2 runs (48 atoms): 10 to 12 s each on 4 vCPUs (AMD EPYC).", "VASP, vdW-DF2 relaxation, 2 runs (48 atoms): 16 min (16 k-points, 3 steps) and 23 min (4 k-points, 5 steps) on 32 vCPUs.", "VASP, vdW-DF2 single point with band energies (48 atoms, 2×2×2 k-mesh, bands at 21 k-points): 14 min on 32 vCPUs (Intel Xeon).", "Together these used 32 vCPU-hours."]}}